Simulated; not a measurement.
{"formula": "ScAsO3", "space_group": "R3m", "property": "elastic stiffness", "method": {"name": "r²SCAN, from the stresses under strains of about 1% with the atoms relaxed, at 0 K", "program": "our DFT code", "known_error": "In our tests of r²SCAN on semiconductors and insulators without moments, the bulk modulus was typically 6% from the measured one (167 crystals), and the shear modulus 4%, mostly too high (57)."}, "notes": ["The constants are the independent ones, in Voigt's notation, with x along a and y in the plane of a and b.", "The first three moduli are a polycrystal's, as Hill's means of Reuss's and Voigt's bounds, and they give the sound speeds and the Debye temperature. The hydrostatic bulk modulus is a single crystal's, in the limit of zero pressure. The minimum conductivity is Cahill's estimate of what vibrations alone would carry in the same solid fully disordered, at high temperature, and isn't the crystal's.", "An elastically stable crystal can still have unstable vibrations.", "The remaining notes are on the crystal's structure and ground state.", "The gap in r²SCAN is typically 20 to 30% too narrow, by our tests."], "structure": {"cell": {"a": 5.748, "c": 7.619}, "sites": [["Sc", "3a", 0, 0, 0], ["As", "3a", 0, 0, 0.3626], ["O", "9b", 0.1857, 0.8143, 0.8915]], "relaxed_in": "r²SCAN", "starting_structure": "a calculated one, made by putting other elements into a structure from the Materials Project or the Crystallography Open Database and relaxing it with the learned potential PET-OMat"}, "values": {"bulk_modulus_GPa": 93.2, "shear_modulus_GPa": 32.6, "young_modulus_GPa": 87.6, "poisson_ratio": 0.34, "elastically_stable": true, "elastic_constants_GPa": {"C11": 189, "C12": 108, "C13": 56.7, "C33": 96.3, "C44": 23.6, "C14": 2.2}, "density_g_per_cm3": 3.84, "hydrostatic_bulk_modulus_GPa": 84.4, "bulk_modulus_bounds_GPa": [84.4, 102], "shear_modulus_bounds_GPa": [30.8, 34.4], "universal_anisotropy_index": 0.79, "bulk_over_shear_modulus": 2.86, "young_moduli_along_x_y_z_GPa": [119, 119, 74.7], "linear_compressibilities_along_x_y_z_per_TPa": [1.78, 1.78, 8.29], "longitudinal_sound_speed_km_per_s": 5.97, "transverse_sound_speed_km_per_s": 2.92, "mean_sound_speed_km_per_s": 3.27, "debye_temperature_K": 399, "minimum_lattice_thermal_conductivity_W_per_m_K": 1.1}, "ground_state": {"method": "r²SCAN", "program": "our DFT code", "energy_above_hull_meV_per_atom": 29, "magnetic_order": "none"}, "notes_on_the_results": {"notes": ["The remaining notes are on the crystal's structure and ground state.", "An estimate puts this formula's other structure higher. It rests on a stored DFT result in VASP's r²SCAN, shifted by a fit to the scale of our DFT code's r²SCAN. Only the shift depends on a structure that a learned potential relaxed."]}, "run_times": {"this_property": ["Our DFT code, r²SCAN relaxation in a fixed cell for the elastic constants, 4 runs (5 atoms, 256 k-points, 4 steps): 21 to 22 s each on 4 vCPUs (AMD EPYC), summing to 85 s."]}}